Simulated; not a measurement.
{"formula": "CsAcPtO3", "space_group": "C2/m", "property": "band gap", "method": {"name": "HSE06, without phonons or spin–orbit coupling, but for the values that name the coupling", "program": "dft", "known_error": "We have no test on such crystals, and in our tests on nine compounds of Pd, Pt or Ir without moments, none an oxide, fluoride or chloride, HSE06 missed the measured gap by 0.3 eV on average, either way."}, "notes": ["The change that spin–orbit coupling makes to the gap is from HSE06 made self-consistent with it.", "Coordinates of k are in the reciprocal axes of the conventional cell."], "values": {"band_gap_eV": 2.02, "gap_type": "indirect", "valence_top_at": "zone-boundary point k = (0.5, 0.5, 0)", "conduction_bottom_at": "zone-boundary point k = (1, 0, 0)", "least_direct_gap_eV": 2.45, "least_direct_gap_at": "zone-boundary point k = (0.5, 0.5, 0)", "band_gap_with_spin_orbit_eV": 2.11, "least_direct_gap_with_spin_orbit_eV": 2.37}, "structure": {"cell": {"a": 13.985, "b": 4.046, "c": 8.402, "beta": 105.46}, "sites": [["Cs", "4i", 0.1384, 0, 0.0609], ["Pt", "4i", 0.49, 0, 0.7076], ["Ac", "4i", 0.1499, 0, 0.5804], ["O", "4i", 0.0084, 0, 0.3232], ["O", "4i", 0.3353, 0, 0.6244], ["O", "4i", 0.3574, 0, 0.2327]], "relaxed_in": "r²SCAN", "starting_structure": "a calculated one from the Alexandria database"}, "ground_state": {"method": "r²SCAN", "program": "dft", "energy_above_hull_meV_per_atom": 30, "band_gap_eV": 0.71, "band_gap_with_spin_orbit_eV": 0.78, "magnetic_order": "none"}, "run_times": {"this_property": ["HSE06 single point with band energies (12 atoms, 80 k-points, bands at 5 k-points): 69 s on 32 vCPUs (Intel Xeon).", "HSE06 single point with band energies (12 atoms, 16 k-points, bands at 1 k-point): 16 s on 16 vCPUs (Intel Xeon).", "HSE06+SOC single point with band energies (12 atoms, 16 k-points, bands at 1 k-point): 5.4 min on 32 vCPUs (Intel Xeon).", "Together these used 3.6 vCPU-hours."]}}